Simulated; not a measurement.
{"title": "The residual resistivity of Ru (hcp) with Ti on sites of Ru, 12.0 for each 100 of all its sites", "composition, at.%": {"Ru": 88.0, "Ti": 12.0}, "the perfect crystal": "Ru (hcp), P6_3/mmc (194)", "series": ["The residual resistivity of Ru (hcp) with Ti on sites of Ru", "The residual resistivity of Ru (hcp) with defects, about 12 for each 100 of all the crystal's sites", "The residual resistivity of metals with Ti on sites of the host, about 12 for each 100 of all the crystal's sites"], "method": "The Kubo–Greenwood formula, summed by our own script on the levels and velocities of plane-wave PAW DFT in VASP 6.6.1, in r²SCAN, PBEsol and LDA, all on structures that PBEsol relaxed at 400 eV on 2×2×2 k-points. Each method has one self-consistent run on each cell, on 8 other inequivalent k-points, at 400 eV, with a Gaussian smearing of 0.1 eV and the PBE PAW datasets Ti_pv and Ru. The runs have no spin, and no moments were tried. A periodic cell conducts perfectly by itself, so each one's conductivity, as a mean over directions, was summed with an added scattering rate η of 0.1 to 0.5 eV (a Lorentzian's half width), and fitted to 1/(ρ + aη) + cη. The result is the cells' mean ρ, and the extrapolation is our own. The atoms are at rest, so it leaves out phonons, as well as grain boundaries, surfaces, spin–orbit coupling and localisation beyond the cell.", "structures found by": "Three supercells of different shapes each had 192 Ru sites. In each, 23 random Ru atoms were replaced by Ti. Each cell was shaken and relaxed on the learned potential PET-MAD, and PBEsol then relaxed its atoms and its cell. The disorder is frozen in, and wasn't annealed. We didn't calculate whether the crystal would hold so much, or would hold it in this form, so a real film may instead have other defects, clusters or a second phase.", "our tests": "We compared about 680 of our results with about 3 defects for each 100 sites, in PBEsol, with the dilute limit by another method and program, which they needn't match exactly. In hosts with ample carriers, about 530 defects with no spin gave a median of 0.99 times that limit, with four fifths between 0.78 and 1.22 times, and all between 0.3 and 2.5. Another 70 weak scatterers, whose limit is under 5 µΩ·cm, gave 0.8 to 2.3 times, and 34 that were run with spin 0.2 to 1.9. In semimetals and other hosts with few carriers, 46 gave 0.1 to 3.3 times. That leaves out the cases that we call unresolved and ten whose guests lay in another place, and no larger amount was compared. The functionals share these errors, so their spread is no bound on them.", "lab check": "This method narrowly passed its lab check on crystals. r²SCAN (or PBEsol, for three with moments) was off by a factor of 1.32 on average, where our limit for passing is 1.35, against the measured residual resistivities of 21 crystals with 2 to 26% of vacancies or solutes. It gave 0.6 to 1.3 times the measured value, but 3.5 times for one nitride whose perfect crystal is unstable. It put in the right order all ten pairs that differ only in amount, and whose measured values differ by over 20%. None had interstitials or exchanged atoms, and none was of NiAl, TiN, Ru, Mo, Rh or Ir.", "results": {"r²SCAN": {"the residual resistivity, in µΩ·cm": 45.9, "the same from each cell alone, µΩ·cm": [48.4, 44.4, 44.8], "the same from η of 0.2 to 0.6 eV, µΩ·cm": 47.4, "the same for the perfect crystal, which should give zero, µΩ·cm": 0.3, "states at the Fermi level, per eV and atom": 0.82, "the perfect crystal's states there": 0.83}, "PBEsol": {"the residual resistivity, in µΩ·cm": 45.1, "the same from each cell alone, µΩ·cm": [47.5, 43.4, 44.4], "the same from η of 0.2 to 0.6 eV, µΩ·cm": 46.6, "the same for the perfect crystal, which should give zero, µΩ·cm": 0.3, "states at the Fermi level, per eV and atom": 0.86, "the perfect crystal's states there": 0.85}, "LDA": {"the residual resistivity, in µΩ·cm": 45.1, "the same from each cell alone, µΩ·cm": [48.0, 43.2, 44.1], "the same from η of 0.2 to 0.6 eV, µΩ·cm": 46.5, "the same for the perfect crystal, which should give zero, µΩ·cm": 0.3, "states at the Fermi level, per eV and atom": 0.86, "the perfect crystal's states there": 0.86}}, "the methods' range, as % of their mean": 2, "the resistivity over the number of defects for each 100 of all the sites, µΩ·cm": {"r²SCAN": 3.8, "PBEsol": 3.8, "LDA": 3.8}, "each element's rough share of the states at the Fermi level within the atoms' spheres, in r²SCAN, %": {"Ru": 90, "Ti": 10}, "the relaxed cells, in PBEsol": {"density, g/cm³": 11.7, "the perfect crystal's density, g/cm³": 12.7, "swelling over the perfect crystal with as many sites, % by volume (unsure by 0.5 points or more)": 1.9, "the largest principal strain of any cell against the perfect crystal, at equal volumes, % (unsure by up to 2 points)": 0.4, "rms move of the atoms from their sites, Å": 0.05, "shortest and typical distance from an atom of the first element to the nearest of the second, Å": {"Ti–Ti": [2.71, 2.8], "Ti–Ru": [2.54, 2.59], "Ru–Ru": [2.56, 2.61]}}, "the first cell": {"vectors, Å": [[5.387, -9.349, -8.567], [10.784, 0.006, 8.568], [-5.389, -9.342, 8.558]], "atoms, Å": [["Ti", 0.01, -12.48, 1.14], ["Ti", 4.05, -14.81, 5.34], ["Ti", 5.49, -12.47, 5.35], ["Ti", 4.05, -10.16, 0.94], ["Ti", 4.04, -10.12, 5.45], ["Ti", 3.99, -8.59, 3.19], ["Ti", 2.71, -7.76, 9.64], ["Ti", 8.07, -17.07, 5.21], ["Ti", 6.65, -8.6, -0.96], ["Ti", 5.4, -6.2, 3.28], ["Ti", 5.4, -6.21, 7.49], ["Ti", 9.48, -14.7, 5.37], ["Ti", 8.04, -12.45, 1.04], ["Ti", 6.69, -8.6, -5.45], ["Ti", 10.77, -10.86, 3.33], ["Ti", 10.78, -10.86, 7.39], ["Ti", 8.08, -7.86, -3.21], ["Ti", 6.8, -3.79, 3.22], ["Ti", 10.85, -12.6, 1.08], ["Ti", 10.66, -10.96, -1.07], ["Ti", 6.71, -0.88, 5.2], ["Ti", 12.13, -8.53, -0.96], ["Ti", 1.35, -3.89, -1.08], ["Ru", 1.35, -14.82, 1.06], ["Ru", 2.7, -15.59, 3.16], ["Ru", 1.37, -13.26, 3.25], ["Ru", 0.01, -12.47, 5.33], ["Ru", 1.36, -13.23, 7.5], ["Ru", -1.35, -10.12, 5.36], ["Ru", -0.01, -10.9, 7.48], ["Ru", -2.7, -7.79, 5.35], ["Ru", -1.35, -8.58, 7.48], ["Ru", 2.7, -17.14, 1.02], ["Ru", 4.07, -17.93, 3.17], ["Ru", 5.4, -15.54, 7.51], ["Ru", 2.7, -12.48, 1.03], ["Ru", 4.02, -13.23, 3.15], ["Ru", 2.69, -12.46, 5.37], ["Ru", 4.05, -13.23, 7.51], ["Ru", 1.34, -10.1, 1.1], ["Ru", 2.68, -10.91, 3.21], ["Ru", 1.35, -10.11, 5.36], ["Ru", 2.7, -10.9, 7.51], ["Ru", 1.35, -10.15, 9.62], ["Ru", 2.74, -10.85, 11.73], ["Ru", 0.0, -7.79, 1.06], ["Ru", 1.32, -8.57, 3.22], ["Ru", -0.01, -7.79, 5.33], ["Ru", 1.35, -8.57, 7.47], ["Ru", -0.02, -7.78, 9.58], ["Ru", 1.34, -8.57, 11.69], ["Ru", -1.35, -5.45, 5.36], ["Ru", 0.0, -6.25, 7.5], ["Ru", 4.04, -14.81, 1.07], ["Ru", 5.42, -15.61, 3.19], ["Ru", 2.68, -12.46, -3.23], ["Ru", 4.02, -13.24, -1.07], ["Ru", 6.75, -14.77, 5.37], ["Ru", 8.08, -15.55, 7.57], ["Ru", 5.37, -12.48, 1.07], ["Ru", 6.76, -13.22, 3.2], ["Ru", 6.77, -13.24, 7.54], ["Ru", 5.41, -12.46, 9.63], ["Ru", 6.75, -13.22, 11.79], ["Ru", 4.06, -10.11, -3.21], ["Ru", 5.38, -10.94, -1.11], ["Ru", 5.39, -10.91, 3.19], ["Ru", 5.42, -10.89, 7.56], ["Ru", 4.04, -10.13, 9.61], ["Ru", 5.41, -10.88, 11.77], ["Ru", 2.68, -7.77, -3.23], ["Ru", 3.99, -8.55, -1.11], ["Ru", 2.68, -7.78, 1.06], ["Ru", 2.68, -7.77, 5.39], ["Ru", 4.0, -8.57, 7.52], ["Ru", 4.08, -8.57, 11.77], ["Ru", 9.43, -17.91, 7.48], ["Ru", 1.35, -5.45, 1.08], ["Ru", 2.66, -6.22, 3.2], ["Ru", 1.32, -5.46, 5.32], ["Ru", 2.66, -6.21, 7.47], ["Ru", 6.71, -14.8, 1.03], ["Ru", 8.08, -15.52, 3.17], ["Ru", -0.01, -3.11, 1.08], ["Ru", 1.35, -3.89, 3.17], ["Ru", 5.38, -12.47, -3.25], ["Ru", 6.71, -13.25, -1.12], ["Ru", 9.45, -14.81, 9.64], ["Ru", 0.01, -15.54, 3.2], ["Ru", 8.13, -12.39, 5.35], ["Ru", 9.44, -13.23, 7.54], ["Ru", 8.08, -12.44, 9.66], ["Ru", -1.35, -13.26, 3.23], ["Ru", 6.74, -10.12, 1.12], ["Ru", 8.05, -10.9, 3.25], ["Ru", 6.75, -10.1, 5.37], ["Ru", 8.07, -10.9, 7.52], ["Ru", 6.77, -10.11, 9.67], ["Ru", 8.11, -10.9, 11.76], ["Ru", 6.75, -10.12, 13.92], ["Ru", -2.69, -10.89, 7.45], ["Ru", 5.39, -7.77, -3.23], ["Ru", 5.39, -7.76, 1.09], ["Ru", 6.75, -8.58, 3.21], ["Ru", 5.39, -7.8, 5.39], ["Ru", 6.75, -8.58, 7.5], ["Ru", 5.45, -7.79, 9.66], ["Ru", 6.76, -8.56, 11.8], ["Ru", 5.42, -7.78, 13.92], ["Ru", -4.05, -8.57, 7.5], ["Ru", 4.04, -5.45, -3.19], ["Ru", 5.39, -6.2, -1.08], ["Ru", 4.03, -5.45, 1.03], ["Ru", 4.02, -5.46, 5.3], ["Ru", 4.06, -5.47, 9.64], ["Ru", 5.4, -6.23, 11.73], ["Ru", 10.78, -15.56, 7.49], ["Ru", -2.69, -12.44, 5.34], ["Ru", 4.05, -3.9, -1.09], ["Ru", 2.68, -3.11, 1.08], ["Ru", 4.01, -3.89, 3.19], ["Ru", 2.68, -3.12, 5.35], ["Ru", 4.0, -3.9, 7.43], ["Ru", 9.43, -13.25, 3.22], ["Ru", 1.34, -0.81, 1.02], ["Ru", 2.71, -1.57, 3.19], ["Ru", 6.75, -10.13, -3.27], ["Ru", 8.04, -10.92, -1.12], ["Ru", -0.01, -17.13, 1.04], ["Ru", 10.83, -12.47, 5.37], ["Ru", 1.36, -13.26, -1.08], ["Ru", 9.42, -10.07, 1.06], ["Ru", 9.41, -10.07, 5.36], ["Ru", 9.44, -10.11, 9.65], ["Ru", 0.0, -10.89, 3.23], ["Ru", 9.38, -8.54, -1.05], ["Ru", 8.08, -7.77, 1.13], ["Ru", 9.43, -8.53, 3.24], ["Ru", 8.06, -7.76, 5.36], ["Ru", 9.43, -8.52, 7.51], ["Ru", 8.09, -7.78, 9.63], ["Ru", -1.35, -8.56, 3.22], ["Ru", 1.33, -14.8, 5.36], ["Ru", 8.09, -6.23, -1.02], ["Ru", 6.73, -5.45, 1.05], ["Ru", 8.11, -6.22, 3.22], ["Ru", 6.76, -5.44, 5.37], ["Ru", 8.11, -6.23, 7.52], ["Ru", 6.79, -5.48, 9.67], ["Ru", 8.11, -6.23, 11.79], ["Ru", 12.15, -14.8, 5.36], ["Ru", 2.7, -15.57, -1.09], ["Ru", 5.38, -3.13, 1.01], ["Ru", 5.39, -3.16, 5.35], ["Ru", 6.78, -3.87, 7.46], ["Ru", 12.15, -13.25, 3.23], ["Ru", -1.37, -10.11, 9.6], ["Ru", 5.35, -1.56, 3.15], ["Ru", 9.4, -10.16, -3.25], ["Ru", 12.17, -10.08, 5.33], ["Ru", 2.7, -10.94, -1.1], ["Ru", 10.76, -7.79, 1.13], ["Ru", 12.13, -8.53, 3.21], ["Ru", 10.79, -7.78, 5.36], ["Ru", 1.34, -8.54, -1.06], ["Ru", 9.44, -5.44, 1.09], ["Ru", 10.78, -6.21, 3.2], ["Ru", 9.45, -5.43, 5.34], ["Ru", 10.77, -6.23, 7.49], ["Ru", 9.45, -5.43, 9.63], ["Ru", 0.0, -6.24, 3.21], ["Ru", 2.7, -12.46, 9.63], ["Ru", 9.46, -3.89, 3.2], ["Ru", 8.12, -3.13, 5.39], ["Ru", 9.43, -3.89, 7.52], ["Ru", 8.11, -3.09, 9.65], ["Ru", -1.35, -3.9, 3.22], ["Ru", 8.07, -1.54, 7.51], ["Ru", 12.11, -10.14, 1.12], ["Ru", 13.51, -10.91, 3.21], ["Ru", 5.44, -17.18, 5.36], ["Ru", 13.48, -7.78, 1.1], ["Ru", 4.02, -8.58, -5.35], ["Ru", 6.74, -14.79, 9.67], ["Ru", 13.49, -6.22, 3.22], ["Ru", 12.14, -5.44, 5.33], ["Ru", 2.69, -6.24, -1.09], ["Ru", 10.78, -3.09, 5.31], ["Ru", 4.06, -10.11, 13.93], ["Ru", 10.77, -1.53, 7.49], ["Ru", 14.82, -10.1, 1.08], ["Ru", 5.36, -10.92, -5.36]]}, "run_times": ["relaxations with the learned potential PET-MAD, and not DFT, 4 runs (192 atoms): 22 to 36 s each on 4 vCPUs (AMD EPYC, Intel Xeon).", "PBEsol relaxation, in VASP, 4 runs (192 atoms): 1,174 to 3,211 s each on 32 vCPUs (AMD EPYC, Intel Xeon).", "r²SCAN single point with optical matrix elements, in VASP, 6 runs (192 atoms): 1,785 to 5,443 s each on 32 vCPUs (AMD EPYC, Intel Xeon).", "PBEsol single point with optical matrix elements, in VASP, 6 runs (192 atoms): 1,512 to 2,798 s each on 32 vCPUs (AMD EPYC, Intel Xeon).", "LDA single point with optical matrix elements, in VASP, 6 runs (192 atoms): 1,938 to 4,308 s each on 32 vCPUs (AMD EPYC)."]}